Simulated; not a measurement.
{"formula": "Ga3AlSb4", "space_group": "P-43m", "property": "Seebeck coefficient against doping and temperature", "of": {"carriers": "holes"}, "method": {"name": "Boltzmann equation at a constant relaxation time, on HSE06's bands with spin–orbit coupling, as our own script fitted them to its levels and r²SCAN's", "program": "The DFT code and BoltzTraP2 26.3.1", "known_error": "In our tests on 16 doped crystals with gaps under 1 eV in r²SCAN, it missed 66 measured coefficients by 20 μV/K in the median, and nine in ten by under 70."}, "notes": ["BoltzTraP2 interpolated the bands from 136 k-points that symmetry leaves distinct, and misses further points near the edges by about 1 meV.", "Each mass is that of one parabolic band with as many holes and the same conductivity or Seebeck coefficient. Those are of the holes alone, and count the undoped crystal's own among them.", "While one sign of carrier conducts, the coefficient depends on how the relaxation time changes with energy, and not on its length. The second set of values has scattering in proportion to the density of states, which in doped crystals missed measurements by more, nearly always falling short, and sometimes had the wrong sign.", "Doping only moves the Fermi level in the static crystal's bands, which is crude at 10²¹ per cm³. Phonon drag and polarons are left out, and whether the crystal can be so doped or so heated isn't calculated.", "The remaining notes are on the crystal's structure and ground state.", "Without spin–orbit coupling, a narrow gap in r²SCAN+rVV10 of a compound of Sb, Te, Hg or Tl can be too wide as well as too narrow.", "With spin–orbit coupling a gap in r²SCAN+rVV10 is usually too narrow, so it needn't be nearer the real one than the gap without."], "caution": "Some of these results are doubtful; see the notes after them.", "values": {"net_doping_per_cm3": [1e+18, 1e+19, 1e+20, 1e+21], "seebeck_coefficient_microvolt_per_K": {"300 K": [396, 207, 70, null], "600 K": [494, 300, 132, null], "900 K": [464, 360, 182, null]}, "seebeck_coefficient_with_scattering_by_density_of_states_microvolt_per_K": {"300 K": [340, 157, 36, null], "600 K": [432, 239, 78, null], "900 K": [385, 291, 116, null]}, "conductivity_over_relaxation_time_1e18_per_ohm_m_s": {"300 K": [0.092, 0.91, 8.1, null], "600 K": [0.085, 0.84, 7.8, null], "900 K": [0.088, 0.78, 7.4, null]}, "undoped_seebeck_coefficient_microvolt_per_K": {"600 K": -267, "900 K": -204}, "undoped_seebeck_coefficient_with_scattering_by_density_of_states_microvolt_per_K": {"600 K": -351, "900 K": -234}, "undoped_conductivity_over_relaxation_time_1e18_per_ohm_m_s": {"600 K": 0.0016, "900 K": 0.046}, "undoped_carriers_of_each_sign_per_cm3": {"600 K": 6600000000000000.0, "900 K": 2e+17}, "fermi_level_below_the_valence_band_top_eV": {"300 K": [-0.05, 0.02, 0.15, null], "600 K": [-0.17, -0.04, 0.13, null], "900 K": [-0.3, -0.12, 0.1, null]}, "conductivity_mass_in_electron_masses": {"300 K": [0.31, 0.31, 0.35, null], "600 K": [0.33, 0.34, 0.36, null], "900 K": [0.36, 0.36, 0.38, null]}, "seebeck_mass_in_electron_masses": {"300 K": [0.47, 0.47, 0.52, null], "600 K": [0.5, 0.51, 0.55, null], "900 K": [0.55, 0.55, 0.59, null]}, "highest_power_factor_over_relaxation_time_1e10_W_per_m_K2_s": {"300 K": 4.5, "600 K": 14, "900 K": 30}, "doping_at_that_power_factor_per_cm3": {"300 K": 3e+19, "600 K": 4e+20, "900 K": 1e+21}, "seebeck_coefficient_at_that_power_factor_microvolt_per_K": {"300 K": 130, "600 K": 69, "900 K": 73}, "with_a_coefficient_of_at_least_100_microvolt_per_K": {"highest_power_factor_over_relaxation_time_1e10_W_per_m_K2_s": {"600 K": 14, "900 K": 29}, "doping_at_that_power_factor_per_cm3": {"600 K": 2e+20, "900 K": 4e+20}, "seebeck_coefficient_at_that_power_factor_microvolt_per_K": {"600 K": 100, "900 K": 100}}, "gap_of_these_bands_eV": 0.83}, "structure": {"cell": {"a": 6.119}, "sites": [["Ga", "3c", 0, 0.5, 0.5], ["Al", "1a", 0, 0, 0], ["Sb", "4e", 0.2507, 0.2507, 0.2507]], "relaxed_in": "r²SCAN+rVV10", "starting_structure": "an ordered model of a disordered alloy, made by putting other elements into a structure from the Materials Project or the Crystallography Open Database and relaxing it with the learned potential PET-OMat"}, "ground_state": {"method": "r²SCAN+rVV10", "program": "dft", "energy_above_hull_meV_per_atom": 2, "magnetic_order": "none"}, "notes_on_the_results": {"notes": ["The bands are r²SCAN's, corrected by a fit to HSE06's own levels at 34 k-points. Near the edges the fit misses a point that is left out of it by about 1 meV, on average.", "The bands have a gap of 0.83 eV, against a gap of 0.53 eV in r²SCAN with spin–orbit coupling.", "Within 0.3 eV of their top, the valence bands have maxima at Γ (one valley, shared by 2 bands).", "The undoped crystal's own electrons and holes change the coefficient by 10 μV/K or more up to 10¹⁸ per cm³ at 900 K, and the second set's often at heavier doping and lower temperature too. Those values hang on the gap, and on giving electrons and holes the same relaxation time.", "The undoped values hang on the gap, and the coefficient above all on the assumption that electrons and holes have the same relaxation time. At 600 K they hold only for a perfect crystal, since a real one's defects can outnumber so few carriers. At 300 K the gap is too wide for the sums to give them.", "A null Seebeck coefficient at one doping is where the Fermi level would lie over 0.5 eV beyond the gap, which wasn't calculated.", "The highest power factor is sought among the dopings of 10¹⁷ to 10²¹ per cm³ that give the coefficient the carriers' own sign, and leave the Fermi level within 0.5 eV of the gap. At 900 K it is still rising at one of those limits. At 600 and 900 K its coefficient is under 100 μV/K in size, so the carriers' own conduction of heat would leave a poor thermoelectric."]}, "run_times": {"this_property": ["r²SCAN single point, 2 runs (8 atoms): 6 s (54 k-points) and 10 s (256 k-points) on 4 vCPUs (AMD EPYC).", "r²SCAN single point with band energies, 2 runs (8 atoms, 5×5×5 k-mesh): 9 s (bands at 10 k-points) and 12 s (bands at 36 k-points) on 4 vCPUs (AMD EPYC).", "r²SCAN+SOC single point with band energies, 4 runs (8 atoms, 5×5×5 k-mesh): from 7 s (bands at 19 k-points) to 26 s (bands at 67 k-points) on 16 vCPUs (AMD EPYC), summing to 71 s.", "r²SCAN+SOC single point with band energies (8 atoms, 5×5×5 k-mesh, bands at 4 k-points): 20 s on 4 vCPUs (AMD EPYC).", "Gaussian-process model of a hybrid's correction to the bands, 3 runs: 1 to 2 s each on 4 vCPUs (AMD EPYC), summing to 5 s.", "HSE06+SOC single point with band energies, 2 runs (8 atoms, 3×3×3 k-mesh, light settings): 3.1 min (bands at 18 k-points) and 3.6 min (bands at 12 k-points) on 16 vCPUs (AMD EPYC).", "BoltzTraP2, band interpolation and Boltzmann transport (8 atoms, 20 bands, 136 irreducible k-points): 10 s on 4 vCPUs (AMD EPYC).", "BoltzTraP2, band interpolation and search for valleys (8 atoms, 20 bands, 136 irreducible k-points): 7 s on 4 vCPUs (AMD EPYC).", "Together these used 2.2 vCPU-hours."]}}